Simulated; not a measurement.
{"formula": "Na3SF", "space_group": "Pnma", "property": "refractive index and optical absorption", "method": {"name": "r²SCAN by independent particles, moved to HSE06's gap, without excitons, local fields, phonons or spin–orbit coupling", "program": "dft", "known_error": "In our tests on 54 crystals with direct gaps over 1.2 eV, it missed the refractive index measured below the gap by 3% on average, while Abbe numbers were about a quarter too high, and absorption near the edge was often only half the measured."}, "notes": ["The onsets share the error of HSE06's gap. In our tests on 150 semiconductors to which it gave 1 to 4 eV, HSE06 missed the measured gap by 0.3 eV on average, and was up to about 1 eV too narrow in ionic ones.", "The remaining notes are on the crystal's structure and ground state.", "The gap in r²SCAN is typically 20 to 30% too narrow, by our tests."], "structure": {"cell": {"a": 6.334, "b": 8.808, "c": 6.204}, "sites": [["Na", "4c", 0.0161, 0.25, 0.0623], ["Na", "8d", 0.2078, 0.0339, 0.7067], ["S", "4c", 0.4577, 0.25, 0.9931], ["F", "4a", 0, 0, 0]], "relaxed_in": "r²SCAN", "starting_structure": "a calculated one from the Open Quantum Materials Database"}, "values": {"refractive_index_at_long_wavelengths": 1.75, "electronic_permittivity": 3.06, "refractive_index_at_589_nm": 1.8, "refractive_index_at_589_nm_by_polarisation": {"along a": 1.81, "along b": 1.8, "along c": 1.8}, "birefringence_at_long_wavelengths": 0.005, "birefringence_at_589_nm": 0.007, "abbe_number": 19, "onset_of_direct_absorption_at_1_per_μm_eV": 3.81, "onset_above_band_gap_eV": 0.16, "onset_of_direct_absorption_at_10_per_μm_eV": 4.46, "direct_absorption_at_589_nm_per_μm": 0, "efficiency_of_an_ideal_solar_cell_0.5_μm_thick_by_direct_absorption_percent": 0.3}, "ground_state": {"method": "r²SCAN", "program": "dft", "energy_above_hull_meV_per_atom": 38, "magnetic_order": "none"}, "notes_on_the_results": {"notes": ["Every transition is moved up by 0.42 eV, which makes the least direct gap 3.70 eV, as in HSE06. The band gap in HSE06 is 3.65 eV, and without phonons nothing is absorbed between the two.", "The transition across r²SCAN's least direct gap, at Γ, is forbidden or nearly so: its Kane energy 2|p|²/m is under 0.01 eV. The first transition at that point whose mean Kane energy is 1 eV or more lies 0.10 eV higher.", "The polarisations' onsets lie close together: their spread, from where one reaches 1 per μm to where all do, is 0.04 eV.", "Up to 11 eV, the mean ε₂, smoothed by 0.1 eV, has peaks of 2.8 at 6.0 eV, 5.6 at 7.1 eV and 3.0 at 10.3 eV."]}, "run_times": {"this_property": ["HSE06 single point with band energies (20 atoms, 3×3×3 k-mesh, bands at 5 k-points): 26 s on 16 vCPUs (Intel Xeon).", "r²SCAN single point with independent-particle optics (20 atoms, 72 k-points, 36-point k-mesh for the optics, 150 bands, k·p interpolation between the k-points): 2.2 min on 4 vCPUs (Intel Xeon).", "r²SCAN single point with independent-particle optics (20 atoms, 72 k-points, 1 k-point for the optics, 35 empty bands): 53 s on 4 vCPUs (Intel Xeon).", "Together these used 19 vCPU-minutes."]}}